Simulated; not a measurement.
{"formula": "La2RhPd3In2", "space_group": "P3m1", "property": "plasma frequency and Fermi velocity", "method": {"name": "r²SCAN", "program": "The DFT code and BoltzTraP2 26.3.1", "known_error": "In our tests on 28 metals, its plasma frequencies missed the measured ones by 13% in the median and were mostly too high, most of all in the magnets Fe and FeSn, at 1.7 and 2.6 times the measured."}, "notes": ["BoltzTraP2 interpolated the bands from 396 irreducible k-points. The sums over the Fermi surface are at 300 K, without spin–orbit coupling. The plasma frequency is Drude's, unscreened. All electrons are taken to have one mean free path λ, which isn't calculated. Correlations that make electrons heavier are left out."], "structure": {"cell": {"a": 4.629, "c": 9.415}, "sites": [["La", "1a", 0, 0, 0], ["La", "1b", "1/3", "2/3", 0.4885], ["Rh", "1a", 0, 0, 0.3167], ["Pd", "1a", 0, 0, 0.672], ["Pd", "1b", "1/3", "2/3", 0.1648], ["Pd", "1b", "1/3", "2/3", 0.8218], ["In", "1c", "2/3", "1/3", 0.2531], ["In", "1c", "2/3", "1/3", 0.7461]], "relaxed_in": "r²SCAN", "starting_structure": "a calculated one from the Open Quantum Materials Database"}, "values": {"plasma_frequency_eV": 4.16, "rms_fermi_velocity_1e5_m_per_s": 5.42, "resistivity_times_mean_free_path_1e-16_ohm_m2": 16.1, "lowest_plasma_frequency_eV": 3.02, "highest_plasma_frequency_eV": 4.62, "resistivity_times_mean_free_path_along_best_axis_1e-16_ohm_m2": 13.4, "resistivity_times_mean_free_path_along_worst_axis_1e-16_ohm_m2": 26.8}, "ground_state": {"method": "r²SCAN", "program": "dft", "energy_above_hull_meV_per_atom": 12, "magnetic_order": "none"}, "notes_on_the_results": {"notes": ["The plasma frequency is 4.62 eV in the ab plane and 3.02 along c, with a root mean square of 4.16. On their own k-mesh, these sums have 0.49 states per eV and atom at the Fermi level.", "The resistivity times λ is 13.4 × 10⁻¹⁶ Ω m² in the ab plane and 26.8 along c, with a harmonic mean of 16.1."]}, "run_times": {"this_property": ["r²SCAN single point with band energies (8 atoms, 375 k-points, bands at 58 k-points): 21 s on 4 vCPUs (AMD EPYC).", "r²SCAN single point with band energies, 4 runs (8 atoms, 375 k-points): from 17 s (bands at 136 k-points) to 32 s (bands at 320 k-points) on 16 vCPUs (AMD EPYC), summing to 1.7 min.", "BoltzTraP2, band interpolation and Boltzmann transport, 3 runs (8 atoms, 5 bands): from 5 s (58 irreducible k-points) to 6 s (396 irreducible k-points) on 4 vCPUs (AMD EPYC), summing to 16 s.", "Together these used 30 vCPU-minutes."]}}